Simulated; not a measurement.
{"formula": "Ca3Ag3Al", "space_group": "C2/m", "property": "surface energy and work function", "of": {"face": "(0 0 1)", "termination": "CaAg, with Ca at 2.20 Å beneath it as cut"}, "method": {"name": "r²SCAN on a slab", "program": "dft", "known_error": "In our r²SCAN tests, work functions were 0.2 eV too low on average and up to 0.7 (37 faces of 16 crystals), and five elements' mean surface energies within 21% of measurement; compounds' are untested."}, "notes": ["The surface stress is rough: in our test on one face of a metal, it went from 0.8 to 1.9 N/m with the mesh and the thickness.", "The slab is bare and stoichiometric. A learned potential (PET-OMat) chose its cut and starting positions, from which r²SCAN relaxed it. A reconstruction may have been missed, and no other thickness was tried."], "values": {"surface_energy_J_per_m2": 0.72, "work_function_eV": 3.03, "tensile_surface_stress_averaged_over_directions_N_per_m": 0.2, "outer_atoms_move_out_from_slab_middle_A": {"Ca": -0.13, "Ag": -0.11}}, "structure": {"cell": {"a": 11.355, "b": 4.405, "c": 15.071, "beta": 109.89}, "sites": [["Ca", "4i", 0.0234, 0, 0.3838], ["Ca", "4i", 0.1059, 0, 0.9212], ["Ca", "4i", 0.2454, 0, 0.2336], ["Ag", "4i", 0.3662, 0, 0.4567], ["Ag", "4i", 0.3914, 0, 0.9213], ["Ag", "4i", 0.4578, 0, 0.7582], ["Al", "4i", 0.2594, 0, 0.5921]], "relaxed_in": "r²SCAN", "starting_structure": "a calculated one from the Alexandria database", "slab": {"atoms": 14, "thickness_A": 14.2, "surface_cell": {"a": 4.41, "b": 6.09, "gamma": 68.8}}}, "ground_state": {"method": "r²SCAN", "program": "dft", "energy_above_hull_meV_per_atom": 33, "magnetic_order": "none"}, "notes_on_the_results": {"notes": ["The cut breaks 16.0 Ca–Ag (3.23 Å), 12.0 Ca–Ca (3.91 to 3.99 Å) and 4.0 Ag–Ag (2.78 Å) bonds per nm², for the two new faces together."]}, "run_times": {"this_property": ["The learned potential PET-OMat, first guess at the structure, which DFT may not use (14 atoms): 11 s on 4 vCPUs (AMD EPYC).", "The learned potential PET-OMat, screening and relaxations of candidate slabs, 3 runs (at most 112 atoms): from 31 s (1 face) to 6.5 min (16 faces) on 16 vCPUs (AMD EPYC), summing to 8.5 min.", "r²SCAN relaxation in a fixed cell, 4 runs (cell with vacuum): from 63 s (14 atoms, 81 k-points, 3 steps) to 2.5 min (28 atoms, 27 k-points, 3 steps) on 16 vCPUs, summing to 7.5 min.", "r²SCAN single point, 7 runs: from 33 s (14 atoms, 676 k-points) to 1.8 min (14 atoms, 845 k-points) on 16 vCPUs (AMD EPYC), summing to 9.0 min.", "Together these used 6.7 vCPU-hours.", "These runs were for 4 cuts of its faces together."]}}